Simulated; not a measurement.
{"formula": "CsYI4", "space_group": "C2/c", "property": "band gap", "method": {"name": "HSE06, without phonons or spin–orbit coupling, but for the values that name the coupling", "program": "dft", "known_error": "In our tests on 150 semiconductors to which it gave 1 to 4 eV, HSE06 missed the measured gap by 0.3 eV on average, and was up to about 1 eV too narrow in ionic ones."}, "notes": ["HSE06's band edges were sought on its k-mesh, at points where the ground state's bands lie at or near their edges, and where its own levels pointed to a narrower gap. So a place that symmetry doesn't fix is usually taken from those bands, and is only rough.", "The change that spin–orbit coupling makes to the gap is from HSE06 made self-consistent with it.", "In our tests on 16 gaps under 4 eV, HSE06 with the coupling was 0.2 eV narrower than measured on average, and it can be 1 eV narrower in an ionic crystal.", "Coordinates of k are in the reciprocal axes of the conventional cell."], "caution": "The crystal's structure or ground state is in some doubt; see the notes after the results.", "structure": {"cell": {"a": 11.847, "b": 16.198, "c": 7.7, "beta": 112.11}, "sites": [["Cs", "4e", 0, 0.2154, 0.25], ["Y", "4e", 0, 0.5724, 0.25], ["I", "8f", 0.1524, 0.4333, 0.1719], ["I", "8f", 0.1745, 0.3037, 0.7221]], "relaxed_in": "r²SCAN+rVV10", "starting_structure": "a calculated one from the Alexandria database"}, "values": {"band_gap_eV": 3.95, "gap_type": "indirect", "valence_top_at": "Γ", "conduction_bottom_at": "near k = (0.8, 0, −0.55)", "least_direct_gap_eV": 4.06, "least_direct_gap_at": "near k = (0.02, 1, 0.41)", "band_gap_with_spin_orbit_eV": 3.66, "least_direct_gap_with_spin_orbit_eV": 3.9}, "ground_state": {"method": "r²SCAN+rVV10", "program": "dft", "energy_above_hull_meV_per_atom": 70, "band_gap_eV": 3.35, "band_gap_with_spin_orbit_eV": 3.1, "magnetic_order": "none"}, "notes_on_the_results": {"notes": ["The remaining notes are on the crystal's structure and ground state.", "The crystal's relaxation moved far from the starting structure."]}, "run_times": {"this_property": ["HSE06 single point with band energies (12 atoms, 12 k-points, bands at 5 k-points): 30 s on 32 vCPUs (Intel Xeon).", "HSE06 single point with band energies (12 atoms, 6 k-points, bands at 2 k-points): 15 s on 16 vCPUs (AMD EPYC).", "HSE06+SOC single point with band energies (12 atoms, 6 k-points, bands at 2 k-points): 2.1 min on 32 vCPUs (Intel Xeon).", "Together these used 86 vCPU-minutes."]}}